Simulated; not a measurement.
{"formula": "YbCuBi", "space_group": "P6_3/mmc", "property": "electric field gradients and quadrupole couplings", "method": {"name": "r²SCAN", "program": "dft", "known_error": "In our tests on 74 crystals, 83 quadrupole couplings of various elements lay typically 10% from the measured ones, and within 25% four times in five, though small ones can be far off."}, "notes": ["The gradients are for atoms at rest. Vzz is the tensor's principal value of largest size. A coupling is the size of eQVzz/h, for the isotope's tabulated quadrupole moment Q (Stone, IAEA, INDC(NDS)-0833, 2021, and for Bi arXiv:2503.19488). The gradients are calculated with harder PAW data than usual, which can change the gradients at elements other than Bi by about a tenth.", "Spin–orbit coupling is left out, which can move the gradients at and beside Yb and Bi. In our tests it moved some heavy elements' by next to nothing, and Bi's in Bi₂Se₃ by over half.", "The remaining notes are on the crystal's structure and ground state.", "A real form can lie above another if it is made at high pressure or temperature. DFT can also misrank two forms, as r²SCAN puts rutile above anatase, and hcp Co above bcc.", "r²SCAN binds trivalent Yb too weakly, by about 0.6 eV for each Yb atom beyond its usual error, and divalent YbCl₂ by 0.4, in our tests against measurement. It also puts Yb's filled 4f levels too high, which narrows the gap of a compound of divalent Yb or closes it."], "caution": "Some of these results are doubtful; see the notes after them.", "structure": {"cell": {"a": 4.562, "c": 7.921}, "sites": [["Yb", "2a", 0, 0, 0], ["Cu", "2c", "1/3", "2/3", 0.25], ["Bi", "2d", "1/3", "2/3", 0.75]], "relaxed_in": "r²SCAN", "starting_structure": "a calculated one from the Materials Project"}, "values": {"sites": {"Yb": {"Vzz_1e21_V_per_m2": null}, "Cu": {"Vzz_1e21_V_per_m2": 4.2, "asymmetry": 0.0, "isotope": "63Cu", "quadrupole_coupling_size_MHz": 22.3, "highest_NQR_line_MHz": 11.2}, "Bi": {"Vzz_1e21_V_per_m2": -19.4, "asymmetry": 0.0, "Vzz_axis": "along c", "isotope": "209Bi", "quadrupole_coupling_size_MHz": 198, "highest_NQR_line_MHz": 33.1}}}, "ground_state": {"method": "r²SCAN", "program": "dft", "energy_above_hull_meV_per_atom": 76, "magnetic_order": "none"}, "notes_on_the_results": {"notes": ["In 10²¹ V/m², Vzz comes out as −0.08 (asymmetry 0.00) at Yb. That isn't given as a value, since the f shell may be partly filled, and this calculation can't be relied on for which of its orbitals are filled.", "By Löwdin's projections, Bi's p orbital along the axis of Vzz holds 1.37 electrons, and the two across it 1.27 each on average. These counts move charge from anions to cations, so they compare only between sites with like neighbours, and to about 0.03 electron. In our tests an imbalance of under 0.2 electron followed the gradient poorly.", "At Cu, a coarser mesh of k-points may change the gradient by up to a quarter, or by 0.04 × 10²¹ V/m² where it is small.", "The remaining notes are on the crystal's structure and ground state.", "Another structure of this formula, one from the Materials Project in space group P6_3mc, lies 18 meV per atom below the crystal.", "Spin–orbit coupling takes the ground state's density of states at the Fermi level from 0.24 to 1.85 per eV per atom. So large a change may come from a sharp peak, and is then unreliable."]}, "run_times": {"this_property": ["r²SCAN single point with electric field gradients (6 atoms, 3,564 k-points, 800 eV cutoff): 34 s on 16 vCPUs (AMD EPYC).", "r²SCAN single point with electric field gradients (6 atoms, 1,568 k-points, 800 eV cutoff): 64 s on 4 vCPUs (AMD EPYC).", "r²SCAN single point (6 atoms, 847 k-points): 16 s on 4 vCPUs (AMD EPYC).", "Together these used 14 vCPU-minutes."]}}